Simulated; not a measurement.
{"formula": "Ta5VSn2", "space_group": "P-4m2", "property": "Mössbauer parameters", "of": {"nucleus": "119Sn"}, "method": {"name": "r²SCAN", "program": "dft", "known_error": "In our tests its isomer shifts missed 27 measured ones by 0.12 mm/s on average, and its splittings were typically a quarter off, and too large for tin(II)."}, "notes": ["The parameters are for atoms at rest. Velocities are for the γ ray of 23.87 keV. The splitting has the sign of eQVzz, for the excited level's tabulated quadrupole moment Q of −132 mb (Stone, IAEA, INDC(NDS)-0833, 2021).", "The hyperfine field rests on the calculated magnetic order, leaves out its orbital and dipolar parts, and isn't given as a value. At Sb in Pd₂MnSb it was 15% too large (Phys. Rev. C 13, OSTI 7362589).", "The isomer shift is against CaSnO₃ or SnO₂, from the density at the nucleus by a straight line that is fitted to the measured shifts of 27 sites. How well it ranks similar crystals hasn't been tested.", "Spin–orbit coupling is left out, which can move the gradients at and beside Ta and Sn. In our tests it moved some heavy elements' by next to nothing, and Bi's in Bi₂Se₃ by over half.", "The gradients are those of the magnetic state, whose order, uneven filling of the orbitals or slight distortion can give a site a gradient or an asymmetry that the structure's symmetry forbids.", "The remaining notes are on the crystal's structure and ground state.", "r²SCAN puts grey tin, the reference for Sn, about 0.1 eV per atom too far below white tin, the metal (against the real difference in Mehl et al., arXiv:2010.07168). So a metal's formation energy can be about 0.1 eV too high for each Sn atom, as our fit to measured intermetallics also finds, with a wide scatter. That changes its energy above the hull only where elemental Sn is a competing phase.", "r²SCAN can give a metal moments that are too large, or that the real one lacks, and can choose the wrong order."], "structure": {"cell": {"a": 5.26, "c": 5.24}, "sites": [["Ta", "1a", 0, 0, 0], ["Ta", "4k", 0.2501, 0.5, 0.2414], ["V", "1d", 0, 0, 0.5], ["Sn", "2g", 0, 0.5, 0.7409]], "relaxed_in": "r²SCAN", "starting_structure": "a calculated one from the Open Quantum Materials Database"}, "values": {"sites": {"Sn": {"isomer_shift_mm_per_s": 1.28, "quadrupole_splitting_mm_per_s": -0.16, "Vzz_1e21_V_per_m2": 1.91, "asymmetry": 0.45, "Vzz_axis": "at right angles to c", "contact_hyperfine_field_T": null}}}, "ground_state": {"method": "r²SCAN", "program": "dft", "energy_above_hull_meV_per_atom": 28, "magnetic_order": "antiferromagnetic"}, "notes_on_the_results": {"notes": ["At Sn the calculation gives a contact hyperfine field of zero.", "By Löwdin's projections, Sn's valence shell holds 1.24 s and 3.17 p electrons, of which the p orbital along the axis of Vzz holds 1.06 electrons, and the two across it 1.06 each on average. These counts move charge from anions to cations, so they compare only between sites with like neighbours, and to about 0.03 electron. In our tests an imbalance of under 0.2 electron followed the gradient poorly. In a few test crystals an s electron was worth about +3.6 mm/s of shift, and a p electron −0.4."]}, "run_times": {"this_property": ["r²SCAN single point with electric field gradients, 2 runs (16 atoms, spin-polarised): 28 s (300 k-points) and 55 s (648 k-points) on 16 vCPUs (AMD EPYC).", "r²SCAN single point (16 atoms, 300 k-points, spin-polarised): 44 s on 16 vCPUs (AMD EPYC).", "Together these used 34 vCPU-minutes."]}}